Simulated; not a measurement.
{"formula": "La2CrO5", "space_group": "Pnma", "property": "orbital make-up of the electronic states", "method": {"name": "r²SCAN+U (U = 1 eV on Cr), with Löwdin's projections of the states", "program": "our DFT code", "known_error": "In our tests on eleven compounds of Cr to Ni, VASP's U, which acts on other orbitals than our DFT code's, gave the d states 1 to 9 points more of the valence edge, in one made the lowest empty state another band's, and moved the d states' centre up by up to 0.4 eV and the anion's p down by up to 0.6 in the five where those were compared, while another choice of orbitals often changes a share by 10 to 60% of itself."}, "notes": ["Our DFT code projects the states on free atoms' orbitals, made orthogonal by Löwdin's method, and our own script averages over energy, so counts and shares are approximate.", "A shell's centre is the mean energy of the middle 80% of its filled states, over all its element's atoms, and its marks are the means around their 10% and 90% points. Its count includes its share of the bonds, so a formally empty shell has one too.", "What a shell has below the lowest energy that is counted, as in the 2s bands of N, O and F, is left out, so its count can be short.", "Energies are from the valence-band top, and states are counted down to −12 eV. A shell may have gaps between its marks, so its centre is a mean and needn't be a level. Weight in a distant band can pull a mark far out, and the centre too.", "The U lowers the filled states of the shell that it acts on and raises the empty ones, so these figures depend on its size.", "The shares of the highest filled and the lowest empty state are means over any states that are degenerate with them. Those within 0.3 eV can differ, since a flatter band nearby can outweigh that state.", "The rest of the states lies in shells that aren't named, such as most elements' outer s, or in no orbital, as between the atoms. Most metals' empty p shells aren't projected on, so their neighbours' counts and shares take in part of that weight.", "The d shell of La is wide enough to take in part of the neighbours' states, so its weight in the filled states can be too high.", "The f shell of La is empty in the free atom, so its count is mixed in from other states, and its weight in the filled states depends much on the projection.", "r²SCAN puts the empty f levels of La too low, so their share of the lowest empty states can be too high.", "The remaining notes are on the crystal's structure and ground state.", "In our tests on oxides, the gap in r²SCAN with a U missed measured ones by 0.5 eV on average, and was about as often too wide as too narrow.", "r²SCAN+U can choose the wrong magnetic order, or give one to a crystal that really has none."], "caution": "The crystal's structure or ground state is in some doubt; see the notes after the results.", "structure": {"cell": {"a": 10.919, "b": 4.013, "c": 11.043}, "sites": [["La", "4c", 0.0875, 0.25, 0.2135], ["La", "4c", 0.1382, 0.25, 0.5597], ["Cr", "4c", 0.1991, 0.25, 0.8676], ["O", "4c", 0.0475, 0.25, 0.8199], ["O", "4c", 0.2273, 0.25, 0.0285], ["O", "4c", 0.2654, 0.25, 0.3707], ["O", "4c", 0.2929, 0.25, 0.733], ["O", "4c", 0.4885, 0.25, 0.0998]], "relaxed_in": "r²SCAN+U (U = 1 eV on Cr)", "starting_structure": "a calculated one from the Alexandria database"}, "values": {"filled_shells": {"La 5d": {"electrons_per_atom": 1.1, "centre_eV": -3.3, "lower_mark_eV": -4.8, "upper_mark_eV": -1.6}, "La 4f": {"electrons_per_atom": 0.2, "centre_eV": -2.25, "lower_mark_eV": -4.0, "upper_mark_eV": -1.1}, "Cr 3d": {"electrons_per_atom": 4.0, "centre_eV": -3.27, "lower_mark_eV": -4.9, "upper_mark_eV": -0.2}, "O 2p": {"electrons_per_atom": 4.8, "centre_eV": -2.92, "lower_mark_eV": -4.6, "upper_mark_eV": -1.3}}, "shares_within_0.3_eV_of_the_valence_band_top_percent": {"Cr 3d": 49, "O 2p": 42, "La 5d": 3, "La 4f": 1, "the rest": 4}, "shares_within_0.3_eV_of_the_conduction_band_bottom_percent": {"Cr 3d": 57, "O 2p": 29, "La 5d": 6, "La 4f": 3, "the rest": 5}, "shares_of_the_highest_filled_state_percent": {"O 2p": 49, "Cr 3d": 45, "La 5d": 2, "La 4f": 1, "the rest": 2}, "shares_of_the_lowest_empty_state_percent": {"Cr 3d": 58, "O 2p": 27, "La 5d": 9, "La 4f": 2, "the rest": 4}}, "ground_state": {"method": "r²SCAN+U", "program": "our DFT code", "energy_above_hull_meV_per_atom": 41, "magnetic_order": "antiferromagnetic"}, "notes_on_the_results": {"notes": ["The remaining notes are on the crystal's structure and ground state.", "The electrons with a U may settle in several states, and this is the lowest that a search found in this cell."]}, "run_times": {"this_property": ["Our DFT code, r²SCAN+U single point with density of states (32 atoms, 54 k-points, 350-point k-mesh for the density of states, spin-polarised): 4.8 min on 16 vCPUs (AMD EPYC)."]}}